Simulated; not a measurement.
{"material": "amorphous Al₀.₈Er₀.₂O₁.₀₉N₀.₂₇ on Si₃Ge", "family": "amorphous insulators on silicon, germanium and other cubic channels", "design": {"channel": "Si3Ge", "host": "Al", "guest": "Er", "share": 0.2, "nitrogen": 0.2}, "what": "one cell of amorphous Al₀.₈Er₀.₂O₁.₀₉N₀.₂₇", "formula": "Al40Er10N14O54", "method": "Quenched from the melt with the learned potential PET-MAD, which also gave the vibrations, and relaxed with its cell in r²SCAN (our DFT code). The gap with vibrations is from one snapshot, so its difference from the gap at rest is noisy. A gap is at Γ. It passes over one filled level for every 20 anions, and up to as many empty ones that are spread over fewer than ten atoms. Our DFT code is version 0.2.0, and VASP is version 6.6.1, in our patched build r10. PET-MAD gives forces in two ways, as the gradient of its energy and by a quicker direct prediction, which needn't agree with it. This cell was quenched with the gradient, and the glasses in the method's own check against measurements with the direct forces. The optical permittivity is from r²SCAN in VASP.", "check_against_measurements": {"summary": "This method failed its check, against internal photoemission from one group on 12 channels and photoemission from seven groups on silicon. Between channels, a change in the insulator's conduction edge over the channel's valence edge was 0.68 eV off (root mean square), where 0.5 was allowed and predicting no change gives 0.70. A change of insulator was 0.69 eV off for electrons, against 0.64, and 0.87 for holes, against 0.92. Without silica, both were about twice as far off as predicting no change. Against internal photoemission, the conduction edges of insulators other than silica lay 0.5 eV too low on silicon, on average, and 0.5 eV too high on germanium. Barriers for holes were 0.7 eV too high on average, and Al₂O₃'s and HfO₂'s on silicon 0.9 to 2.3 eV too high. Nine of the alloy channels weren't compared, SiGe among them. The channel's gap, which the barrier for electrons subtracts, is unchecked, as are the density, the permittivity and the bonds.", "properties": {}}, "known_limit": "Where our DFT code holds a lanthanide's 4f shell in the core, it uses pslibrary's PAW files with an added f projector. That projector was set by agreement with VASP, so a repeat in VASP isn't wholly independent.", "caveats": ["The learned potential treated Er as Y. DFT has Er with its 4f shell in the core, so the edges leave out any 4f levels.", "By our own rule, a cell is partly crystallised if its cations' strongest Bragg peak is over half a perfect crystal's. Glassy ones have 0.15 to 0.4 of it, and some lie between.", "The hybrid's gaps of these glasses can miss those of real films by about 2 eV either way. Silica's is 9.9 eV against a measured 8.9 (Afanas'ev and Stesmans, 2000)."], "quench_ps": 13.8, "partly_crystallised": false, "density_g_cm3": 4.532, "optical_permittivity_zz": 3.368, "gap_ev": {"r2scan": 3.386, "hse06": 4.26, "dielectric_dependent_pbe0": 5.397, "dielectric_dependent_pbe0_with_vibrations": 5.365}, "cations": {"Al": {"anions_around": 4.25, "median_bond_angstrom": 1.825}, "Er": {"anions_around": 6.7, "median_bond_angstrom": 2.308}}, "largest_force_left_ev_angstrom": 0.043, "structure_from_learned_potential": {"lattice_angstrom": [[11.241, 0.0, 0.0], [0.0, 11.241, 0.0], [0.0, 0.0, 11.241]], "sites_fractional": [["N", 0.6595, 0.3061, 0.743], ["O", 0.3452, 0.1311, 0.8308], ["N", 0.7023, 0.5901, 0.7035], ["O", 0.5436, 0.4389, 0.0865], ["O", 0.3342, 0.0923, 0.5142], ["O", 0.0662, 0.1183, 0.0451], ["O", 0.6586, 0.954, 0.4364], ["Al", 0.0023, 0.9966, 0.3728], ["Er", 0.1814, 0.4796, 0.0021], ["Er", 0.9545, 0.5189, 0.2339], ["O", 0.8664, 0.3435, 0.341], ["N", 0.5025, 0.7314, 0.566], ["O", 0.4608, 0.5098, 0.6971], ["N", 0.4928, 0.999, 0.244], ["Al", 0.4885, 0.3743, 0.4119], ["O", 0.3434, 0.5894, 0.9703], ["Al", 0.8874, 0.7318, 0.4747], ["Al", 0.3651, 0.7791, 0.6547], ["Er", 0.8334, 0.8956, 0.8548], ["Er", 0.4928, 0.6307, 0.12], ["O", 0.5018, 0.9768, 0.9047], ["Al", 0.0437, 0.181, 0.905], ["Al", 0.2231, 0.1929, 0.7693], ["Al", 0.7236, 0.604, 0.8664], ["Al", 0.7659, 0.4416, 0.4176], ["Er", 0.6358, 0.0677, 0.0601], ["Al", 0.1517, 0.0198, 0.1474], ["O", 0.3748, 0.4882, 0.4482], ["O", 0.7586, 0.5163, 0.1679], ["Al", 0.7971, 0.9476, 0.5306], ["Al", 0.4466, 0.5718, 0.8459], ["Al", 0.3769, 0.8809, 0.1587], ["O", 0.1379, 0.7008, 0.9875], ["O", 0.0228, 0.8428, 0.8436], ["Er", 0.8344, 0.8544, 0.2104], ["Er", 0.5266, 0.8225, 0.388], ["Al", 0.6399, 0.7378, 0.6534], ["O", 0.0018, 0.2456, 0.5807], ["N", 0.6116, 0.4736, 0.3716], ["O", 0.1346, 0.4932, 0.5639], ["Al", 0.5983, 0.0044, 0.7789], ["N", 0.9848, 0.6985, 0.6006], ["Al", 0.8899, 0.2384, 0.4638], ["N", 0.8956, 0.884, 0.4071], ["N", 0.2055, 0.8511, 0.1944], ["Al", 0.3945, 0.1236, 0.198], ["O", 0.7603, 0.7861, 0.5659], ["O", 0.96, 0.3695, 0.0904], ["O", 0.9869, 0.1581, 0.364], ["Al", 0.5217, 0.8065, 0.8926], ["Al", 0.9453, 0.1093, 0.6649], ["Al", 0.2157, 0.5075, 0.4304], ["Al", 0.4247, 0.5853, 0.563], ["O", 0.1326, 0.5621, 0.1642], ["N", 0.8118, 0.1212, 0.548], ["O", 0.4571, 0.807, 0.0424], ["O", 0.7211, 0.259, 0.0277], ["Al", 0.6956, 0.4127, 0.0699], ["O", 0.3143, 0.0201, 0.0819], ["O", 0.0038, 0.9929, 0.2143], ["Al", 0.2653, 0.7293, 0.8925], ["Al", 0.6239, 0.0682, 0.3367], ["O", 0.6438, 0.73, 0.2441], ["O", 0.2468, 0.8929, 0.6624], ["O", 0.233, 0.15, 0.2399], ["O", 0.1752, 0.3767, 0.3469], ["Al", 0.746, 0.4314, 0.6802], ["Al", 0.9159, 0.4037, 0.9416], ["O", 0.3983, 0.7363, 0.2552], ["O", 0.4749, 0.308, 0.5765], ["O", 0.174, 0.6469, 0.3763], ["O", 0.5656, 0.0911, 0.6521], ["O", 0.0181, 0.5132, 0.8938], ["Al", 0.7484, 0.2352, 0.8658], ["O", 0.7606, 0.3497, 0.5426], ["Al", 0.1107, 0.7207, 0.1402], ["O", 0.406, 0.2766, 0.312], ["Al", 0.1327, 0.6436, 0.619], ["O", 0.7388, 0.0967, 0.2312], ["O", 0.2862, 0.6618, 0.5861], ["Al", 0.6811, 0.2067, 0.5925], ["O", 0.1536, 0.2974, 0.8739], ["O", 0.7691, 0.9232, 0.0416], ["O", 0.5871, 0.1849, 0.4405], ["Er", 0.0644, 0.3861, 0.7084], ["O", 0.8806, 0.9653, 0.681], ["Al", 0.3501, 0.0132, 0.9266], ["O", 0.2487, 0.8964, 0.8938], ["N", 0.0873, 0.0878, 0.7693], ["Al", 0.441, 0.3364, 0.0264], ["O", 0.8947, 0.4732, 0.6953], ["Al", 0.8684, 0.6301, 0.6846], ["O", 0.8625, 0.6858, 0.8471], ["O", 0.7686, 0.4694, 0.9368], ["N", 0.8336, 0.5953, 0.3899], ["N", 0.9098, 0.2615, 0.8532], ["O", 0.7097, 0.0819, 0.861], ["O", 0.9562, 0.7159, 0.1661], ["O", 0.4743, 0.1929, 0.0773], ["Al", 0.268, 0.3091, 0.2422], ["Al", 0.258, 0.7657, 0.3286], ["Al", 0.5009, 0.3588, 0.7283], ["Al", 0.0289, 0.683, 0.8702], ["O", 0.302, 0.3615, 0.1009], ["Al", 0.1371, 0.9304, 0.7844], ["O", 0.5822, 0.6377, 0.9295], ["N", 0.4035, 0.733, 0.8047], ["Er", 0.1694, 0.2099, 0.4715], ["O", 0.1606, 0.6562, 0.7782], ["O", 0.1188, 0.0127, 0.4747], ["Er", 0.9143, 0.1891, 0.1822], ["Al", 0.2539, 0.96, 0.5213], ["Al", 0.6977, 0.5939, 0.2946], ["O", 0.326, 0.8576, 0.435], ["N", 0.6433, 0.8447, 0.782], ["Al", 0.4683, 0.1533, 0.5451], ["O", 0.2273, 0.2774, 0.6426], ["O", 0.4441, 0.3888, 0.8755]]}, "structure_after_r2scan": {"lattice_angstrom": [[11.277, -0.176, 0.001], [-0.176, 10.998, -0.191], [0.001, -0.191, 11.267]], "sites_fractional": [["N", 0.6613, 0.3015, 0.7377], ["O", 0.3448, 0.142, 0.8405], ["N", 0.7047, 0.5868, 0.6996], ["O", 0.5409, 0.443, 0.0852], ["O", 0.3299, 0.0983, 0.5175], ["O", 0.067, 0.1203, 0.047], ["O", 0.6621, 0.9461, 0.4266], ["Al", 0.0056, 0.9974, 0.3713], ["Er", 0.1779, 0.4803, 0.0092], ["Er", 0.95, 0.521, 0.2319], ["O", 0.8713, 0.3408, 0.3394], ["N", 0.5024, 0.7326, 0.5658], ["O", 0.4606, 0.5077, 0.6967], ["N", 0.4926, 0.9985, 0.2435], ["Al", 0.489, 0.3721, 0.4119], ["O", 0.3383, 0.5881, 0.9681], ["Al", 0.8893, 0.7328, 0.473], ["Al", 0.3655, 0.7806, 0.6558], ["Er", 0.8333, 0.8976, 0.8558], ["Er", 0.4937, 0.6362, 0.1151], ["O", 0.5006, 0.9785, 0.9], ["Al", 0.044, 0.183, 0.9087], ["Al", 0.2252, 0.2013, 0.7756], ["Al", 0.7212, 0.6033, 0.8635], ["Al", 0.7681, 0.4388, 0.4146], ["Er", 0.6378, 0.0683, 0.0565], ["Al", 0.1525, 0.0217, 0.1481], ["O", 0.3742, 0.4844, 0.4473], ["O", 0.7612, 0.511, 0.1679], ["Al", 0.7985, 0.9468, 0.5283], ["Al", 0.4419, 0.5683, 0.8458], ["Al", 0.3768, 0.8832, 0.1593], ["O", 0.1385, 0.704, 0.989], ["O", 0.021, 0.8464, 0.8487], ["Er", 0.832, 0.8569, 0.2087], ["Er", 0.5234, 0.8155, 0.3872], ["Al", 0.6415, 0.7337, 0.6507], ["O", 0.0051, 0.2503, 0.5873], ["N", 0.6148, 0.4687, 0.3742], ["O", 0.1275, 0.4896, 0.5613], ["Al", 0.5997, 0.0003, 0.7759], ["N", 0.9851, 0.7044, 0.5992], ["Al", 0.8948, 0.2415, 0.4678], ["N", 0.8964, 0.8834, 0.4043], ["N", 0.2041, 0.8552, 0.1998], ["Al", 0.3992, 0.1263, 0.1998], ["O", 0.7609, 0.7846, 0.5635], ["O", 0.9584, 0.3659, 0.0906], ["O", 0.993, 0.1612, 0.3682], ["Al", 0.5219, 0.8063, 0.892], ["Al", 0.9437, 0.1172, 0.6738], ["Al", 0.2154, 0.508, 0.4331], ["Al", 0.4234, 0.5824, 0.5661], ["O", 0.1275, 0.5677, 0.1678], ["N", 0.8156, 0.1196, 0.5472], ["O", 0.4596, 0.8103, 0.0422], ["O", 0.7163, 0.2583, 0.0221], ["Al", 0.6903, 0.4126, 0.0658], ["O", 0.316, 0.0185, 0.0821], ["O", 0.0009, 0.9932, 0.2122], ["Al", 0.263, 0.7291, 0.8904], ["Al", 0.6266, 0.0625, 0.3319], ["O", 0.638, 0.7224, 0.2426], ["O", 0.2456, 0.8923, 0.6605], ["O", 0.2328, 0.1463, 0.2398], ["O", 0.1778, 0.3716, 0.3493], ["Al", 0.7521, 0.4287, 0.6782], ["Al", 0.9128, 0.4027, 0.9448], ["O", 0.3937, 0.7338, 0.2502], ["O", 0.4773, 0.3063, 0.5732], ["O", 0.1719, 0.6481, 0.3836], ["O", 0.5637, 0.0815, 0.6484], ["O", 0.0162, 0.5149, 0.9027], ["Al", 0.7472, 0.2347, 0.862], ["O", 0.7681, 0.3478, 0.539], ["Al", 0.1055, 0.7261, 0.1398], ["O", 0.4091, 0.2726, 0.3064], ["Al", 0.1297, 0.6456, 0.6158], ["O", 0.7415, 0.0962, 0.2276], ["O", 0.2854, 0.6562, 0.5886], ["Al", 0.6839, 0.2011, 0.5877], ["O", 0.1527, 0.3068, 0.8806], ["O", 0.7662, 0.921, 0.0409], ["O", 0.5909, 0.1774, 0.4413], ["Er", 0.0692, 0.3959, 0.7156], ["O", 0.8758, 0.9701, 0.6864], ["Al", 0.3521, 0.0184, 0.9281], ["O", 0.2486, 0.8986, 0.8899], ["N", 0.09, 0.0913, 0.7702], ["Al", 0.4369, 0.3343, 0.0232], ["O", 0.8998, 0.4763, 0.6981], ["Al", 0.8695, 0.6346, 0.684], ["O", 0.861, 0.6877, 0.849], ["O", 0.7663, 0.4689, 0.9346], ["N", 0.8349, 0.5945, 0.3861], ["N", 0.91, 0.2572, 0.8495], ["O", 0.7102, 0.0785, 0.8617], ["O", 0.9508, 0.7181, 0.1624], ["O", 0.4765, 0.1921, 0.0752], ["Al", 0.2686, 0.3068, 0.2423], ["Al", 0.2565, 0.7654, 0.3272], ["Al", 0.5036, 0.3568, 0.726], ["Al", 0.0264, 0.6843, 0.8748], ["O", 0.3003, 0.3621, 0.1019], ["Al", 0.1363, 0.9321, 0.7843], ["O", 0.5806, 0.6382, 0.9268], ["N", 0.401, 0.7313, 0.8041], ["Er", 0.1701, 0.2154, 0.481], ["O", 0.153, 0.6524, 0.7765], ["O", 0.1207, 0.0136, 0.4736], ["Er", 0.919, 0.1895, 0.1903], ["Al", 0.2522, 0.9599, 0.5212], ["Al", 0.6965, 0.5886, 0.2936], ["O", 0.3303, 0.8577, 0.4363], ["N", 0.6449, 0.8404, 0.7828], ["Al", 0.4706, 0.1478, 0.5426], ["O", 0.2295, 0.2881, 0.6521], ["O", 0.4474, 0.3883, 0.8737]]}, "run_times": ["r²SCAN and HSE06 on the channel's crystal in our DFT code (8 atoms): 120 s on 16 vCPUs (Intel Xeon).", "melt and quench of the insulator on the channel with PET-MAD, 10 runs (242 atoms): 845 to 1,918 s each on 16 vCPUs (AMD EPYC, Intel Xeon).", "r²SCAN relaxation of the stack in our DFT code, 10 runs (242 atoms): 141 to 527 s each on 16 vCPUs (AMD EPYC, Intel Xeon).", "melt, quench and vibrations of the glass with PET-MAD, on its energy's gradient, 6 runs (118 atoms): 3,254 to 4,582 s each on 4 vCPUs (AMD EPYC).", "r²SCAN relaxation of the glass in our DFT code, 6 runs (118 atoms): 113 to 435 s each on 16 vCPUs (AMD EPYC, Intel Xeon).", "levels of the glass in our DFT code, once with HSE06 and twice with dielectric-dependent PBE0, 6 runs (118 atoms): 158 to 586 s each on 16 vCPUs (AMD EPYC, Intel Xeon)."]}